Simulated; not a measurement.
{"formula": "SrCaCdBi2", "space_group": "Cmc2_1", "property": "effective masses", "method": {"name": "r²SCAN+rVV10 without spin–orbit coupling or phonons, as the bare bands' conductivity masses, averaged over each edge's carriers at 300 K", "program": "The DFT code and BoltzTraP2 26.3.1", "known_error": "In our tests on two lead chalcogenides, of whose gaps spin–orbit coupling takes much, masses without it were about four times the measured ones or more."}, "notes": ["A carrier's mass is the harmonic mean over directions.", "The distance to the next band is the least at one k-point, among the states within 0.1 eV of the edge.", "The remaining notes are on the crystal's structure and ground state.", "Without spin–orbit coupling, the gap in r²SCAN+rVV10 of a compound of Pb, Bi or Po can be far wider than the real one, as it is in PbTe and Bi₂Te₃.", "With spin–orbit coupling a gap in r²SCAN+rVV10 is usually too narrow, so it needn't be nearer the real one than the gap without."], "caution": "Some of these results are doubtful; see the notes after them.", "structure": {"cell": {"a": 4.774, "b": 17.41, "c": 8.046}, "sites": [["Sr", "4a", 0, 0.0296, 0], ["Ca", "4a", 0, 0.2034, 0.353], ["Cd", "4a", 0, 0.4067, 0.1635], ["Bi", "4a", 0, 0.1819, 0.751], ["Bi", "4a", 0, 0.4262, 0.7863]], "relaxed_in": "r²SCAN+rVV10", "starting_structure": "a calculated one from the Open Quantum Materials Database"}, "values": {"electron_mass_mₑ": 0.069, "electron_masses_by_direction_mₑ": {"along b": 0.042, "along c": 0.1, "along a": 0.1}, "electron_density_of_states_mass_mₑ": 0.067, "effective_density_of_conduction_states_at_300_K_per_cm3": 4.3e+17, "conduction_bottom_at": "Γ", "distance_to_the_next_conduction_band_eV": 0.48, "hole_mass_mₑ": 0.17, "hole_masses_by_direction_mₑ": {"along b": 0.065, "along a": 0.56, "along c": 1.3}, "hole_density_of_states_mass_mₑ": 0.33, "effective_density_of_valence_states_at_300_K_per_cm3": 4.7e+18, "valence_top_at": "Γ", "distance_to_the_next_valence_band_eV": 0.22}, "ground_state": {"method": "r²SCAN+rVV10", "program": "dft", "energy_above_hull_meV_per_atom": 24, "magnetic_order": "none"}, "notes_on_the_results": {"notes": ["Spin–orbit coupling, which is left out, takes much of HSE06's gap, so the real masses may be far from these, and even several times lighter.", "With spin–orbit coupling HSE06 leaves little or no gap, so the real crystal may be a semimetal without these band edges."]}, "run_times": {"this_property": ["r²SCAN+rVV10 single point with band energies, 6 runs (10 atoms, 80 k-points): from 18 s (bands at 37 k-points) to 61 s (bands at 320 k-points) on 16 vCPUs, summing to 3.2 min.", "BoltzTraP2, band interpolation and Boltzmann transport (10 atoms, 5 bands, 480 irreducible k-points): 10 s on 4 vCPUs (AMD EPYC).", "Together these used 52 vCPU-minutes."]}}